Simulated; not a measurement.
{"material": "amorphous SnO₂", "defect": "interstitial Cl", "method": "These results are calculated by density functional theory, in the hybrid HSE06 unless a key names another functional. The film is modelled by 6 periodic cells, with no surface, which were chosen from 8 for a low energy and a wide gap. First the learned potential PET-MAD-S 1.6 quenched them from the melt at about 60 K/ps, with springs to keep hot anions from pairing. r²SCAN then aged each by keeping whichever of over 100 local disturbances lowered it, and r²SCAN+rVV10 relaxed it to zero stress. Plain r²SCAN then relaxed its atoms once more. Each site is a random hollow of a cell. The film only relaxes about the defect, and isn't melted or annealed with it, so an impurity that was there during growth may be bonded otherwise. The search can move the defect by a bond or more, and to another place at each charge. Our plane-wave PAW DFT code relaxed each charge at fixed volume and spin, first in r²SCAN (500 eV) from distorted starts and from the neighbouring charges' structures, and then in HSE06 (450 eV) from the best of those, at the k-point (¼, ¼, ¼), with Γ too for the band edges. Spin–orbit coupling and zero-point motion are left out. Charged cells have Kumagai and Oba's correction, and vertical levels that of Gake et al., both in our own code, with the film's dielectric constants from perturbation theory in r²SCAN, at Γ in one to three of its cells.", "known_error": "In our tests, mostly on vacancies, H and main-group guests in oxides and nitrides, a site's thermodynamic level in HSE06 moved by 0.05 eV in VASP at the same structures (root mean square), by 0.2 in a cell four times as large, and by 0.2 with 60% more starts, which moved a mean of six sites by 0.1. Most hardly moved, and a few by 1 eV or more. Those starts moved HSE06's vertical levels by 0.4 eV, and formation energies in both HSE06 and r²SCAN by 0.2, apart from two sites in Si₃N₄. Where we compared them, HSE06's gaps of such cells lay from about 1.5 eV under measured ones (SiO₂ and AlN) to about 1 over (Nb₂O₅), so whether a level near an edge is in a real film's gap isn't settled.", "check_against_measurements": "In HSE06, eleven vertical levels in amorphous oxides were 0.9 eV from measured absorption, photoemission and detrapping energies (root mean square), which misses our bar of 0.6, though an absorption also has the attraction that these leave out. The error in a change was 1.2 eV, against 2.1 for predicting none. HSE06's thermodynamic levels in two silicate glasses failed against redox potentials in melts: under 80% of pairs were in order, and changes were worse than predicting none. A melt compensates each charge and these cells don't, and the errors follow the defect's charge, by about 1 eV for each unit.", "definitions": "A level is the Fermi level at which two relaxed charges are equal in energy, whatever barrier lies between them. A vertical level keeps the atoms of its first charge, and has no attraction between electron and hole. Each method's edges are its own highest filled and lowest empty levels of the same cell with nothing added. They can be tail states, and they and the film's own traps can lie on the miscoordinated atoms that a fast quench leaves. U is the level at which a charge gains an electron less that at which it loses one. It is given only at sites where every carrier is on or beside the defect, so its mean needn't be the difference of the mean levels. A carrier counts as spread if under about half of it lies in a sphere of 15 atoms' volume. So small a cell can't hold a shallow, hydrogen-like state. A state with no unpaired electron is spin-restricted. Each method has its own state of each charge, which is the lowest that it found, except that one with a spread carrier has to be 0.7 eV lower to count, and one with a carrier trapped elsewhere 0.5 eV. Charges that weren't tried can be lower, as the film itself can trap further carriers. A bond is any contact within 0.45 Å of the covalent radii's sum that no third atom bridges at over 80°. Formation energies have the Fermi level at the method's own valence edge, and exchange atoms with Cl₂ molecules. They leave out what the glass itself gained, where undoing the defect shows a gain. An atom's spin or share is that in its Voronoi cell.", "charges_tried": ["+1", "0", "−1"], "site": "6 of 6", "place_angstrom": [2.62, 2.28, 5.01], "the_host_cells_atoms_by_number_of_bonds_in_r2scan": {"O": {"2": 8, "3": 61, "4": 1}, "Sn": {"5": 7, "6": 28}}, "structure_before_relaxing_made_from_the_r2scan_host": {"lattice_angstrom": [[11.036, -0.02, -0.331], [-0.02, 10.767, -0.171], [-0.331, -0.171, 11.378]], "positions_angstrom": {"O1": [4.85, 9.28, 6.89], "O2": [3.89, 9.91, 4.09], "O3": [2.71, 6.24, 3.47], "O4": [9.47, 9.41, 8.02], "O5": [6.16, 4.84, 8.57], "O6": [8.44, 7.43, 4.58], "O7": [1.76, 2.31, 2.91], "O8": [10.11, 1.2, 3.82], "O9": [5.57, 9.32, 1.49], "O10": [2.18, 9.19, 8.8], "O11": [1.41, 1.11, 9.73], "O12": [7.77, 2.54, 9.96], "O13": [6.33, 2.31, 7.04], "O14": [0.44, 9.58, 10.88], "O15": [3.7, 8.34, 10.75], "O16": [6.9, 0.8, 0.77], "O17": [3.95, 3.95, 4.07], "O18": [7.13, 0.04, 8.0], "O19": [1.82, 6.3, 9.83], "O20": [2.27, 10.71, 1.93], "O21": [5.94, 9.47, 9.78], "O22": [2.13, 7.87, 5.91], "O23": [10.85, 1.7, 0.72], "O24": [-0.2, 7.07, 3.4], "O25": [8.54, 2.58, 1.86], "O26": [10.04, 9.32, 5.06], "O27": [0.37, 2.41, 6.87], "O28": [5.15, 2.22, 10.38], "O29": [0.41, 4.64, 2.21], "O30": [4.96, 6.5, 1.28], "O31": [3.71, 0.07, 11.08], "O32": [8.27, 8.08, 1.56], "O33": [3.18, 2.52, 0.39], "O34": [0.71, 10.38, 7.2], "O35": [2.19, 5.55, 7.22], "O36": [7.56, 7.76, 10.46], "O37": [3.95, 7.14, 8.32], "O38": [6.51, 0.27, 5.11], "O39": [2.63, 3.28, 8.81], "O40": [7.45, 5.03, 0.3], "O41": [5.82, 8.35, 4.37], "O42": [4.09, 4.14, 6.58], "O43": [0.75, 4.85, 5.16], "O44": [4.21, 1.64, 5.51], "O45": [4.13, 0.46, 8.41], "O46": [6.8, 5.04, 5.98], "O47": [0.28, 3.77, 10.74], "O48": [0.1, 4.55, 8.33], "O49": [8.9, 5.67, 9.53], "O50": [8.75, 3.62, 7.44], "O51": [8.96, 1.18, 6.1], "O52": [8.42, 10.25, 10.65], "O53": [2.62, 5.11, 1.09], "O54": [7.68, 7.57, 7.45], "O55": [9.31, 3.83, 4.5], "O56": [1.39, 0.34, 4.61], "O57": [9.99, 1.33, 8.86], "O58": [6.19, 5.39, 3.31], "O59": [2.34, 7.82, 1.09], "O60": [9.43, 5.92, 6.42], "O61": [4.3, 4.95, 10.26], "O62": [8.78, 5.51, 2.22], "O63": [4.53, 6.48, 5.41], "O64": [-0.05, 7.38, 8.27], "O65": [10.6, 9.62, 1.99], "O66": [6.87, 2.84, 3.99], "O67": [7.91, 10.31, 2.98], "O68": [4.86, 1.07, 2.82], "O69": [10.82, 6.63, 0.1], "O70": [5.52, 3.57, 1.5], "Sn71": [4.28, 5.11, 2.45], "Sn72": [-0.12, 5.76, 9.91], "Sn73": [5.42, 0.49, 6.83], "Sn74": [8.78, 6.56, 0.27], "Sn75": [3.81, 5.01, 8.33], "Sn76": [3.31, 1.68, 9.77], "Sn77": [8.8, 1.57, 0.14], "Sn78": [7.35, 4.09, 2.28], "Sn79": [3.29, 6.45, 11.25], "Sn80": [0.55, 2.72, 8.95], "Sn81": [5.83, 10.04, 3.29], "Sn82": [1.43, 3.25, 1.09], "Sn83": [8.2, 1.77, 7.95], "Sn84": [-0.12, 0.58, 5.96], "Sn85": [6.14, 3.91, 10.3], "Sn86": [9.55, 7.96, 6.49], "Sn87": [3.93, 8.38, 5.34], "Sn88": [5.52, 3.35, 5.45], "Sn89": [7.88, 5.45, 7.72], "Sn90": [11.24, 10.25, 8.74], "Sn91": [9.36, 8.68, 3.19], "Sn92": [6.6, 6.61, 4.8], "Sn93": [8.15, 1.3, 4.24], "Sn94": [7.17, 9.48, 0.36], "Sn95": [10.37, 4.1, 6.19], "Sn96": [4.18, 9.2, 8.94], "Sn97": [2.78, 5.3, 5.3], "Sn98": [0.42, 0.61, 2.7], "Sn99": [1.91, 7.44, 7.88], "Sn100": [3.13, 1.02, 3.88], "Sn101": [5.05, 1.63, 0.93], "Sn102": [2.59, 9.67, 0.28], "Sn103": [7.71, 9.14, 8.89], "Sn104": [1.22, 6.54, 2.03], "Sn105": [10.31, 5.11, 3.42], "Cl106": [2.62, 2.28, 5.01]}}, "gap_in_hse06_ev": 2.37, "gap_in_r2scan_ev": 1.29, "levels": [{"charges": "+1/0", "above_valence_edge_in_hse06_ev": 2.61, "below_conduction_edge_in_hse06_ev": -0.23, "above_valence_edge_in_r2scan_ev": 1.52, "notes_on_hse06": ["Here it lies above the conduction edge, so charge 0 is at best metastable."]}, {"charges": "0/−1", "above_valence_edge_in_hse06_ev": 1.51, "below_conduction_edge_in_hse06_ev": 0.86, "above_valence_edge_in_r2scan_ev": 0.8}, {"charges": "+1/−1", "above_valence_edge_in_hse06_ev": 2.06, "below_conduction_edge_in_hse06_ev": 0.32, "above_valence_edge_in_r2scan_ev": 1.16}], "vertical_levels": [{"from_charge": "0", "to_charge": "+1", "above_valence_edge_in_hse06_ev": 0.23, "below_conduction_edge_in_hse06_ev": 2.14}, {"from_charge": "−1", "to_charge": "0", "above_valence_edge_in_hse06_ev": 0.22, "below_conduction_edge_in_hse06_ev": 2.16}], "u_by_charge_in_hse06_ev": {"0": -1.1}, "states_in_hse06": [{"charge": "+1", "unpaired_electrons": 0, "carriers": "on or beside the defect", "lowest_of_the_charges_tried_at_fermi_levels": "below 2.06 eV", "formation_energy_in_hse06_ev": -0.49, "formation_energy_in_r2scan_ev": 0.14, "correction_included_in_hse06_ev": 0.27, "bonds_of_the_added_Cl": "O at 1.71 Å", "new_bonds_between_anions": ["O44–Cl106 at 1.71 Å"], "unpaired_electrons_tried_in_either_method": [0, 2], "starts": {"HSE06": 1, "r²SCAN": 17}, "largest_force_ev_per_angstrom": 0.021, "relaxed_positions_of_atoms_that_moved_over_0.15_angstrom": {"O2": [3.84, 9.77, 4.0], "O20": [2.13, 10.62, 1.83], "O38": [6.3, 0.41, 5.07], "O41": [5.92, 8.45, 4.54], "O44": [3.94, 1.5, 5.52], "O56": [1.23, 0.13, 4.46], "O65": [10.39, 9.66, 1.89], "Sn88": [5.67, 3.57, 5.47], "Sn98": [0.27, 0.6, 2.63], "Sn100": [2.97, 0.76, 3.68], "Cl106": [2.49, 2.05, 6.24]}}, {"charge": "0", "unpaired_electrons": 1, "carriers": "on or beside the defect", "formation_energy_in_hse06_ev": 2.12, "formation_energy_in_r2scan_ev": 1.66, "bonds_of_the_added_Cl": "Sn at 2.64 Å", "atoms_with_most_spin": [{"atom": "Cl106", "spin": 0.48}, {"atom": "O44", "spin": 0.38, "from_the_added_atom_angstrom": 2.3, "bonds": "Sn at 2.13, Sn at 2.17, Sn at 2.21 Å"}, {"atom": "O27", "spin": 0.11, "from_the_added_atom_angstrom": 2.4, "bonds": "Sn at 2.01, Sn at 2.10, Sn at 2.15 Å"}], "unpaired_electrons_tried_in_either_method": [1], "starts": {"HSE06": 1, "r²SCAN": 21}, "largest_force_ev_per_angstrom": 0.036, "relaxed_positions_of_atoms_that_moved_over_0.15_angstrom": {"O27": [0.12, 2.39, 6.95], "O42": [4.26, 4.22, 6.63], "O44": [4.42, 1.6, 5.43], "O56": [1.27, 0.14, 4.49], "O65": [10.45, 9.63, 1.93], "Cl106": [2.37, 2.35, 5.97]}}, {"charge": "−1", "unpaired_electrons": 0, "lowest_of_the_charges_tried_at_fermi_levels": "above 2.06 eV", "formation_energy_in_hse06_ev": 3.63, "formation_energy_in_r2scan_ev": 2.45, "correction_included_in_hse06_ev": -0.05, "bonds_of_the_added_Cl": "Sn at 2.39, Sn at 2.68 Å", "unpaired_electrons_tried_in_either_method": [0], "starts": {"HSE06": 1, "r²SCAN": 14}, "largest_force_ev_per_angstrom": 0.012, "relaxed_positions_of_atoms_that_moved_over_0.15_angstrom": {"O7": [1.8, 2.16, 2.72], "O17": [4.21, 4.0, 4.05], "O20": [2.25, 10.54, 1.98], "O22": [2.18, 8.01, 5.96], "O24": [-0.2, 7.16, 3.26], "O27": [0.06, 2.37, 7.04], "O42": [4.24, 4.2, 6.62], "O43": [0.52, 5.4, 5.35], "O58": [6.3, 5.46, 3.2], "O65": [10.47, 9.69, 1.94], "Cl106": [1.88, 3.01, 5.28]}}]}